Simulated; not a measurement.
{"formula": "Cu6GaAl3", "space_group": "P2_1/m", "property": "Bader charges", "method": {"name": "r²SCAN, with Bader's analysis of the density", "program": "our DFT code", "known_error": "In our tests on over 100 crystals, our DFT code's and VASP's mean charges of an element differed by 0.01 e in the median, and by about 0.3 e at most, in perchlorates, where our DFT code's match a calculation with all the electrons."}, "notes": ["Sites are numbered by element in the order of the structure's list, and are given only where an element's atoms differ by 0.05 e or more.", "A Bader charge is not an oxidation state: in a salt it's usually smaller, and in an alloy it also counts how the atoms share the space.", "Our own script averages the atoms' charges, and gives any maximum of the density on a bond between two like atoms of a non-metal or metalloid to those atoms.", "Electrons between the atoms, as in an electride, count as an atom's unless the density has a maximum there."], "values": {"mean_charges_e": {"Cu": -0.69, "Ga": 0.02, "Al": 1.37}, "charges_of_unlike_sites_e": {"Cu1": -1.07, "Cu2": -0.67, "Cu3": -0.22, "Cu4": -0.66, "Cu5": -0.67, "Cu6": -0.85, "Al1": 1.34, "Al2": 1.4, "Al3": 1.38}, "mean_basin_volumes_Å3": {"Cu": 14.5, "Ga": 14.1, "Al": 8.4}}, "structure": {"cell": {"a": 7.008, "b": 4.202, "c": 9.337, "beta": 113.16}, "sites": [["Cu", "2e", 0.0699, 0.25, 0.3783], ["Cu", "2e", 0.2618, 0.25, 0.9715], ["Cu", "2e", 0.3642, 0.25, 0.272], ["Cu", "2e", 0.4612, 0.25, 0.5691], ["Cu", "2e", 0.6636, 0.25, 0.1701], ["Cu", "2e", 0.8626, 0.25, 0.7683], ["Ga", "2e", 0.5689, 0.25, 0.868], ["Al", "2e", 0.1578, 0.25, 0.6786], ["Al", "2e", 0.7476, 0.25, 0.4714], ["Al", "2e", 0.9728, 0.25, 0.0854]], "relaxed_in": "r²SCAN", "starting_structure": "a calculated one from the Alexandria database"}, "ground_state": {"method": "r²SCAN", "program": "our DFT code", "energy_above_hull_meV_per_atom": 26, "magnetic_order": "none"}, "run_times": {"this_property": ["Our DFT code, r²SCAN single point with Bader charges (20 atoms, 360 k-points): 68 s on 16 vCPUs (Intel Xeon)."]}}